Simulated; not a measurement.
{"film": "NiSi", "face": "NiSi(111)", "precursor": "Ni(Me-amd)2", "co_reactants": ["SiH4", "H2"], "abbreviations": {"HMe-amd": "N,N'-dimethylacetamidine, C4H10N2", "Me-amd": "N,N'-dimethylacetamidinate, C4H9N2"}, "about": "A calculated cycle of thermal atomic layer deposition (ALD), in growth on one face of the film itself, so it says nothing of nucleation on another material. Its values are calculated, and use a measurement only where they say so. The precursor and the process may never have been tried, and volatility wasn't calculated. * marks an adsorbed species, (g) a gas and (s) a solid. Formulas show which atoms are joined, and no multiple bonds.", "caveat": "In rev-vdW-DF2's tests of this slab with Cl, CO and an adatom, a finer k-mesh than the energies' moved an energy of adsorption by up to 0.01 eV (0.8%), a wider cell (where the site was the same) by 0.009 eV (0.7%), and more held layers by 0.03 eV (2.3%), where the percentages are of those energies' mean size.", "series": ["Thermal ALD on NiSi(111) with SiH4 and then H2, in which the metal's precursor changes", "Thermal ALD on NiSi(111) from Ni(Me-amd)2, in which the co-reactant changes", "Thermal ALD from Ni(Me-amd)2 and SiH4 and then H2, in which the film or its face changes"], "conditions": "Ni(Me-amd)2 at 10 Pa for 2 s, then SiH4 at 100 Pa for 10 s, then H2 at 100 Pa for 10 s, each followed by 5 s in vacuum.", "method": {"slab": "The slab was cut from the crystal at rev-vdW-DF2's lattice (a = 5.156, b = 3.364, c = 5.600 Å), and is 8.2 Å thick, with its lowest 57% of atoms held and Ni and Si outermost. In rev-vdW-DF2 it had the lowest surface energy, by only 1 to 3%, of 39 endings of 9 low-index faces that aren't polar, each in its smallest cell, at chemical potentials midway between those of the film's equilibria with its two neighbouring solids.", "dft": "Plane-wave PAW DFT in our DFT code. Each adsorbed fragment and each step was calculated alone on a slab about 11 to 14 Å wide. Learned potentials proposed poses and paths, and rev-vdW-DF2 gave the structures and the adsorbates' harmonic vibrations. r²SCAN+rVV10, optB88-vdW and RPBE are single points on those. optB88-vdW is close kin to rev-vdW-DF2, so their agreement shows little. RPBE has no dispersion, and can leave a molecule unbound on those structures, which acts as a false barrier to its landing, so its kinetics means little for bulky precursors.", "network": "The steps were listed by rule: the loss of each ligand, the scissions of small fragments, chosen transfers of H and of ligands, and the ways to volatile products. A step outside that list may be faster. A metal complex or silane that any of our cycles doses is taken only in the pose in which it lands, even where a step makes it on the face. Some have a form that is lower by 0.2 to about 2 eV, so such a step can be far too slow. A larger ligand breaks down only by the one or two routes that a rough search with the learned potential PET-MAD found easiest, and takes H in one order. That choice matters: for one Ru precursor, adding other cycles' carbon fragments cut the growth 7 to 600 times, and the precursor's own deposition thousands of times.", "rates": "Harmonic transition-state theory, on the adsorbates' own modes less a saddle's lowest, with those under 50 cm⁻¹ raised to that, and ideal gases with their full entropy. There's no tunnelling, and equivalent paths count once. Diffusion and a molecule's landing in its adsorbed state are assumed to have no barrier. An atom joins or leaves a solid, with no barrier, as a bare adatom. On a flat face a lone one usually lies well above the solid, so the last ligand may leave more easily at a real step or island. A metal atom can also do so with one of the face's O, as at a kink, and in a further run with one halogen. Either can give etching, which may or may not be real. Where DFT's layers of a compound film's own elements, or of Al or Zn, gather into islands, atoms also pass straight between those and the solids, which can speed etching as well as growth, though a step's values are a lone adatom's. Other atoms first have to leave theirs.", "simulation": "Our own mean-field rate equations, with 15 sites a nm² and nothing fitted to measurements, ran from the clean face for up to 100 cycles. Residues can go on building up for thousands, so even a growth that isn't marked as still changing may later fall, or stop. By-products never return, one with a metal, Si or B but no C or H leaves no faster than its vapour pressure in that functional allows (where it isn't also a reactant, and the calculated solids and 100 Pa of O2 can make it up; RPBE's is often many powers of ten above the others', and can give false etching), and the face keeps its structure. In a cycle, residues stay on top and block the face, and a solid that their chemical potentials favour is only noted. The precursor was also run by itself, on the steps that all its cycles on this face share, and once more with its metal's carbides, nitrides, oxides and phosphides free to grow and one atomic layer of the film within reach. Any carbon of its own can also become graphite, with no barrier, in a third such run, and in no other. In those three its own O, and its N except on a nitride, are crowded as its other fragments are. No other solid has a surface of its own, so the model can miss the growth of an oxide that ends a real window. The cycles ended sooner only where they repeated exactly, or were very slow to integrate. Any others are marked as still changing if their deposit varied by over 5% plus 0.005 atoms a nm² in the last 30, unless they swing. A swing's mean can depend on the time steps. The metal and each calculated compound of the film's two elements can grow, with no barrier to nucleation or to mixing, though a bare metal atom reaches a compound only through its pure solid, and one atomic layer of the earlier film can react in each cycle, or in the whole of a reactant's run by itself. Many windows rest on that depth. Si or B that nothing takes up stays adsorbed, so its dose limits itself by assumption. Bare foreign adatoms that are under 1e-20 a site name no solid, unless the face also holds islands of them, or bare carbon chains.", "crowding": "A fragment's binding weakens as in DFT's layers of it, or of one with the same two or more atoms other than H, and steeply beyond the densest, which a small cell can make too sharp for a large ligand. Any other, and NH3, is raised by the layer's spreading pressure times its van der Waals footprint, and if it's volatile by at most its binding. Any attraction in DFT's layers is left out, unless single atoms gather into islands. A gas with a calculated vapour pressure counts as volatile above 1e-4 Pa, a sharp switch that can itself start or stop the growth. Only this cycle's own layers lend their curves, so another cycle on this face may crowd the same fragment differently. A molecule that may lie on top of the layer takes almost no room, so one that evaporates slowly can pile up past a layer. A metal complex's saddle is raised as its reactants are, and any other by the mean of its two sides. There are no hydrogen bonds between unlike species, so NH3 and H2O are hindered too much. In 5678 of our rev-vdW-DF2 calculations of a fragment or a saddle in a layer of another, made after this rule was chosen, the mean rise was 0.52 eV, and 0.80 eV by this rule, whose mean error was 0.50 eV (77% of the rises' mean size). 40% of those layers were of O, CO, Cl or F, and 75% on pure metals. A full layer can jam, since a step's products need their whole size in it, which can give a false lack of growth. Growth can be very sensitive to those sizes: making one residue 7% smaller cut one cycle's a hundredfold, and giving fragments that differ only in H their own sizes, in place of one, moved some onsets by over 200 K, in several functionals alike. The model also assumes that H crowds only H, that bare metal atoms crowd only each other, that a co-reactant's own O, N, halogen, Si, B, Al or Zn species crowd only each other (but for O beside a halide or oxide precursor), and that all the rest crowd each other. In DFT's layers those groups do crowd each other. The assumption stands in for a real layer's defects and for reactions on top of it, so the groups' amounts can add up to more than a real face holds. One further run has a single group. Where a layer was calculated in two cells, and its lone fragment binds more strongly in the wider one than in the narrower, that gain counts as part of the crowding here, also for the fragments that take its curve, and so isn't in the printed steps."}, "checks_against_measurements": ["This model missed our pass mark against published processes (70% of each outcome right, and temperatures within 50 K, better than guessing their median and 75% in order). So did an earlier version, whose cases guided its changes. It ran at its own doses, on flat faces, and is fitted to no case, but wasn't built blind to any. Growth counted, self-limited or not, at any temperature that the paper tried, unless one foreign solid stayed favoured. The figures are rev-vdW-DF2's. Its new cases are too few for a pass. Of 6 processes that grew the metal, it grew it in 3, but all of those are just old cases with one more dose. In 6 that grew an oxide or a nitride, it grew no metal, but nothing else either. For 7 precursors, its temperatures of decomposition were a mean 219 K from the published ones (42% of the absolute temperature; +162 K with its sign), or 120 K (23%; +40 K) if their carbon can become graphite, against 85 K for guessing their median. Many of the published ones are only upper bounds, and one is disputed. On the old cases, which are no test of the changes, it grew the metal in 19 of the 24 that did (RPBE in 4, and rev-vdW-DF2 in 2 if every adsorbate crowds every other), and wrongly in 3 of the 11 that didn't. It was off by 78 K (16%; +58 K) in 18 lowest reported temperatures of growth, against 47 K for guessing, and by 267 K (50%; +255 K) in 8 of decomposition, or 126 K (24%; +37 K) with graphite, against 86 K. Temperatures outside 50 to 650 °C count as those ends, and without graphite 9 of the 15 precursors didn't decompose below 650 °C. Most of the processes that grew the metal burn the ligands of Ru, Rh or Ir, and none confirms the model's growth from a chloride, or of a silicide or an aluminide.", "Against the tabulated enthalpies of 26 whole reactions of 12 precursors (halides, carbonyls and RuO₄), for each molecule of precursor, the mean absolute error was 1.57 eV (47% of the mean size) in rev-vdW-DF2, 1.59 (47%) in r²SCAN+rVV10, 1.94 (57%) in optB88-vdW and 1.76 (52%) in RPBE. Every one was too far uphill in every method, so the methods' spread doesn't show this error. VASP repeated three of them in all but RPBE, and was a further 0.05 to 0.36 eV uphill (2% to 13% of the error). In rev-vdW-DF2, 93 differences between them of over 0.3 eV (5.1 on average) were 15% off, and 95% had the right sign. So rev-vdW-DF2 missed our pass mark (0.5 eV and 15%). For 3 that burn two precursors' ligands, the mean absolute error was 5.53 eV (8.9% of the mean size) in rev-vdW-DF2, 4.46 (7.1%) in r²SCAN+rVV10, 5.67 (9.1%) in optB88-vdW and 4.88 (7.8%) in RPBE. So rev-vdW-DF2 missed our pass mark (the same).", "Against 15 barriers of small molecules on Ru, Rh, Ir and NiAl, derived from measurements (three are those of functionals that match molecular beams, one of them RPBE), the mean absolute error was 0.41 eV (46% of the mean size) in rev-vdW-DF2, 0.50 (55%) in r²SCAN+rVV10, 0.35 (39%) in optB88-vdW and 0.16 (18%) in RPBE. On average rev-vdW-DF2 put the 7 from the gas 0.56 eV (77%) too low, the 5 splittings on the surface 0.29 eV (31%) too low and the 3 recombinations 0.28 eV (22%) too high. In rev-vdW-DF2, 29 differences between them of over 0.2 eV (0.87 on average) were 58% off, and 86% had the right sign. So rev-vdW-DF2 missed our pass mark (0.2 eV and 25%, with differences under 50% off and 85% right in sign). RPBE met it. Trends between faces are barely tested. No measured case had a halogen, a precursor or a large ligand, or was on Mo or a silicide.", "Against 9 binding energies of H, O and small molecules on Ru, Rh and Ir, derived from measurements, the mean absolute error was 0.33 eV (29% of the mean size) in rev-vdW-DF2, 0.49 (43%) in r²SCAN+rVV10, 0.33 (29%) in optB88-vdW and 0.29 (25%) in RPBE. In rev-vdW-DF2, all of them were too strong. RPBE's error is mostly that of NH₃ and two alkanes, which it binds too weakly or not at all. In rev-vdW-DF2, 7 differences between them of over 0.2 eV (0.61 on average) were 25% off, and 100% had the right sign. So rev-vdW-DF2 missed our pass mark (0.2 eV and 25%, with differences under 50% off and 85% right in sign). Trends between faces are barely tested. No measured case had a halogen, a precursor or a large ligand, or was on Mo or a compound."], "this_network": {"fragments": 65, "steps": {"with a saddle": 96, "with no saddle on their lowest proposed path": 1}, "layers": 16}, "how_steps_are_given": "Each functional's list is the reaction energy and the barrier (electronic, in eV), and log10 of the rate constant per second at 200, 300 and 400 °C. All are for the bare face, and count from reactants that lie apart, so crowding changes them. A rate is the constant times each reactant's coverage, and a landing's is for one site at its dose's pressure. The bonds and the prefactor are rev-vdW-DF2's, and the prefactor goes with the electronic barrier at 300 °C. The lists of fastest steps rank only scissions, chosen transfers and desorption, and not additions or most other reverse steps, which may be faster.", "cycle": {"simulation": "rev-vdW-DF2's at 125 °C", "outcome": "self-limited growth, off the film's composition, with solid C favoured", "its last cycle's balance for each Ni atom, to two figures, without traces but with side reactions, which an endless supply of gas can make huge": "Ni(Me-amd)2(g) + 0.28 SiH4(g) → 0.019 Ni31Si12(s) + 0.024 Ni2Si(s) + 0.031 Ni3Si(s) + 0.28 Ni(s) + 2 CH3NC(CH3)NCH2(g) + 1.6 H2(g)", "doubt": "For its gases to leave at 125 °C, the model's crowding has to weaken their binding: CH3NC(CH3)NCH2's by at least 1.5 eV. On a real face they may stay, or react in another way.", "route": "One closed route along that cycle's net flows, for one unit of Ni31Si12. Others run beside it, so its net reaction needn't be the balance. On balance this route takes up no H2.", "net": {"reaction": "31 Ni(Me-amd)2(g) + 12 SiH4(g) → Ni31Si12(s) + 62 CH3NC(CH3)NCH2(g) + 55 H2(g)", "electronic energy, and free energy at 200, 300 and 400 °C with each gas at 1 bar, in eV": {"rev-vdW-DF2": [33.9, -25.89, -36.16, -46.55], "r²SCAN+rVV10": [44.0, -15.79, -26.06, -36.44], "optB88-vdW": [36.8, -22.98, -33.26, -43.64], "RPBE": [25.83, -33.96, -44.23, -54.62]}, "agreement": "The functionals agree on the sign at 300 °C, where they differ by up to 18.17 eV, or 52% of its mean size.", "by_other_methods": {"about": "Enthalpy at 298 K, partly from measurement. The gases and the solid's free atoms are in each method, in Gaussians, with rev-vdW-DF2's vibrations. The atoms condense by their elements' measured enthalpies of sublimation (CRC Handbook, 2000), and a compound forms from its elements in rev-vdW-DF2. It has no spin–orbit coupling, whose lowering of a heavy atom would put deposition further downhill. No rate or simulation uses it. Against the tabulated enthalpies of 12 reductions of gaseous halides and oxides by H₂, the mean absolute error was 0.46 eV (20% of the mean size) in ωB97M-V, 0.55 (23%) in ωB97M(2) and 0.35 (15%) in CCSD(T). So ωB97M-V missed our pass mark (0.5 eV and 15%). On the 26 reactions by which the slabs' methods were checked, the mean absolute error was 0.72 eV (21% of the mean size) in ωB97M-V, 0.85 (25%) in ωB97M(2) and 0.32 (9.4%) in CCSD(T). On the 3 that burn ligands, the mean absolute error was 1.68 eV (2.7% of the mean size) in ωB97M-V, 1.68 (2.7%) in ωB97M(2) and 0.32 (2.1%) in CCSD(T) (on the 1 that gave a value). No scored case had Rh or Ir. The double hybrid ωB97M(2) can break down on Ni and Co complexes: it gives 4.0 eV for Ni(CO)4 → Ni + 4 CO, over twice CCSD(T)'s 1.9. No scored case had Co.", "enthalpy_at_25_°C_eV": {"CCSD(T)": 33.03, "ωB97M-V": 19.42, "ωB97M(2)": 48.08}}}, "doses": [{"dose": "Ni(Me-amd)2", "sum": "31 Ni(Me-amd)2(g) → 31 Ni* + 62 CH3NC(CH3)NCH2(g) + 62 H*", "steps": [{"step": "Ni(Me-amd)2(g) → Ni(Me-amd)2*", "times": "31", "rev-vdW-DF2": [-4.87, 0.0, 3.7, 3.7, 3.7], "r²SCAN+rVV10": [-5.34, 0.0, 3.7, 3.7, 3.7], "optB88-vdW": [-4.96, 0.0, 3.7, 3.7, 3.7], "RPBE": [-2.36, 0.0, 3.7, 3.7, 3.7]}, {"step": "Ni(Me-amd)2* → Ni(Me-amd)* + Me-amd*", "times": "31", "rev-vdW-DF2": [-1.25, 0.2, 10.7, 11.1, 11.3], "r²SCAN+rVV10": [-1.33, 0.25, 10.2, 10.7, 11.0], "optB88-vdW": [-1.16, 0.21, 10.6, 11.0, 11.3], "RPBE": [-1.64, 0.15, 11.2, 11.5, 11.7], "bonds_at_the_saddle": "Ni–N 2.19 Å", "log10_prefactor": 12.9}, {"step": "Ni(Me-amd)* → Ni(CH3NC(CH3)NCH2)* + H*", "times": "62", "rev-vdW-DF2": [-0.38, 1.35, 0.0, 2.3, 3.9], "r²SCAN+rVV10": [-0.54, 1.31, 0.5, 2.7, 4.2], "optB88-vdW": [-0.41, 1.43, -0.8, 1.6, 3.3], "RPBE": [-0.27, 1.48, -1.4, 1.1, 2.9], "bonds_at_the_saddle": "C–H 1.69 Å", "log10_prefactor": 14.1}, {"step": "Ni(CH3NC(CH3)NCH2)* → Ni* + CH3NC(CH3)NCH2*", "times": "62", "rev-vdW-DF2": [0.2, 0.81, 3.2, 4.7, 5.7], "r²SCAN+rVV10": [0.24, 0.83, 3.0, 4.6, 5.6], "optB88-vdW": [0.23, 0.88, 2.5, 4.1, 5.3], "RPBE": [0.39, 1.14, -0.3, 1.8, 3.3], "bonds_at_the_saddle": "Ni–N 3.02 Å", "log10_prefactor": 11.8}, {"step": "Ni* + Me-amd* → Ni(Me-amd)*", "times": "31", "rev-vdW-DF2": [0.07, 0.7, 5.7, 7.0, 7.9], "r²SCAN+rVV10": [0.13, 0.78, 4.8, 6.2, 7.2], "optB88-vdW": [0.06, 0.68, 5.9, 7.1, 8.0], "RPBE": [-0.15, 0.57, 7.1, 8.1, 8.8], "bonds_at_the_saddle": "Ni–N 2.04 Å", "log10_prefactor": 13.1}, {"step": "CH3NC(CH3)NCH2* → CH3NC(CH3)NCH2(g)", "times": "62", "rev-vdW-DF2": [3.27, 3.27, -13.8, -8.0, -3.9], "r²SCAN+rVV10": [3.65, 3.65, -17.9, -11.3, -6.7], "optB88-vdW": [3.28, 3.28, -14.0, -8.1, -4.0], "RPBE": [1.87, 1.87, 1.1, 4.3, 6.6], "log10_prefactor": 20.7}]}, {"dose": "SiH4", "sum": "31 Ni* + 12 SiH4(g) + 62 H* → Ni31Si12(s) + 55 H2(g)", "steps": [{"step": "SiH4(g) → SiH4*", "times": "12", "rev-vdW-DF2": [-0.27, 0.0, 5.2, 5.1, 5.1], "r²SCAN+rVV10": [-0.28, 0.0, 5.2, 5.1, 5.1], "optB88-vdW": [-0.31, 0.0, 5.2, 5.1, 5.1], "RPBE": [0.13, 0.13, 2.6, 3.0, 3.4]}, {"step": "SiH4* → SiH3* + H*", "times": "12", "rev-vdW-DF2": [-1.21, 0.2, 9.3, 9.7, 9.9], "r²SCAN+rVV10": [-1.43, 0.15, 9.8, 10.1, 10.3], "optB88-vdW": [-1.19, 0.25, 8.8, 9.2, 9.5], "RPBE": [-1.19, 0.25, 8.8, 9.2, 9.5], "bonds_at_the_saddle": "Si–H 1.55 Å", "log10_prefactor": 11.4}, {"step": "SiH3* → SiH2* + H*", "times": "12", "rev-vdW-DF2": [-0.44, 0.41, 8.4, 9.1, 9.5], "r²SCAN+rVV10": [-0.56, 0.31, 9.4, 9.9, 10.3], "optB88-vdW": [-0.39, 0.54, 7.0, 7.9, 8.6], "RPBE": [-0.4, 0.5, 7.4, 8.2, 8.8], "bonds_at_the_saddle": "Si–H 2.18 Å", "log10_prefactor": 12.6}, {"step": "SiH2* → SiH* + H*", "times": "12", "rev-vdW-DF2": [-0.92, 0.3, 9.6, 10.0, 10.4], "r²SCAN+rVV10": [-1.16, 0.25, 10.1, 10.5, 10.8], "optB88-vdW": [-0.81, 0.41, 8.3, 9.0, 9.5], "RPBE": [-0.87, 0.34, 9.1, 9.6, 10.0], "bonds_at_the_saddle": "Si–H 1.81 Å", "log10_prefactor": 12.7}, {"step": "SiH* → Si* + H*", "times": "12", "rev-vdW-DF2": [-0.28, 0.56, 7.5, 8.5, 9.2], "r²SCAN+rVV10": [-0.32, 0.56, 7.5, 8.5, 9.2], "optB88-vdW": [-0.27, 0.62, 6.9, 8.0, 8.8], "RPBE": [-0.26, 0.6, 7.1, 8.2, 8.9], "bonds_at_the_saddle": "Si–H 2.02 Å", "log10_prefactor": 13.5}, {"step": "2 H* → H2*", "times": "55", "rev-vdW-DF2": [1.15, 1.33, -0.4, 2.0, 3.7], "r²SCAN+rVV10": [1.43, 1.52, -2.3, 0.4, 2.3], "optB88-vdW": [1.15, 1.39, -1.0, 1.5, 3.2], "RPBE": [1.08, 1.35, -0.6, 1.8, 3.5], "bonds_at_the_saddle": "H–H 0.88 Å", "log10_prefactor": 13.7}, {"step": "H2* → H2(g)", "times": "55", "rev-vdW-DF2": [0.07, 0.07, 10.9, 10.9, 10.8], "r²SCAN+rVV10": [0.06, 0.06, 11.0, 11.0, 10.9], "optB88-vdW": [0.08, 0.08, 10.7, 10.7, 10.7], "RPBE": [-0.02, 0.0, 11.8, 11.6, 11.4], "log10_prefactor": 11.5}, {"step": "Ni* → Ni(s)", "times": "31", "reaction_energy_eV": {"rev-vdW-DF2": 0.51, "r²SCAN+rVV10": 0.51, "optB88-vdW": 0.49, "RPBE": 0.59}}, {"step": "31/12 Ni(s) + Si* → 1/12 Ni31Si12(s)", "times": "12", "reaction_energy_eV": {"rev-vdW-DF2": -1.24, "r²SCAN+rVV10": -1.08, "optB88-vdW": -1.18, "RPBE": -1.18}}]}]}, "competing_reactions": {"fastest_steps_of_each_reactant_and_ligand": {"Ni(Me-amd)2*": [{"step": "Ni(Me-amd)2* → Ni(Me-amd)* + Me-amd*", "values": "as above"}, {"step": "Ni(Me-amd)2* → Ni(CH3NC(CH3)NCH2)(Me-amd)* + H*", "rev-vdW-DF2": [-1.02, 1.41, -1.2, 1.2, 2.8], "r²SCAN+rVV10": [-1.19, 1.48, -2.0, 0.5, 2.3], "optB88-vdW": [-1.0, 1.42, -1.4, 1.0, 2.7], "RPBE": [-1.09, 1.4, -1.2, 1.2, 2.9], "bonds_at_the_saddle": "C–H 1.92 Å", "log10_prefactor": 13.5}, {"step": "Ni(Me-amd)2* + H* → Ni(Me-amd)* + HMe-amd*", "rev-vdW-DF2": [-0.93, 1.67, -3.2, -0.1, 2.0], "r²SCAN+rVV10": [-0.96, 1.92, -5.8, -2.3, 0.1], "optB88-vdW": [-0.79, 1.73, -3.8, -0.6, 1.6], "RPBE": [-1.16, 1.53, -1.6, 1.1, 3.1], "bonds_at_the_saddle": "Ni–N 3.06 Å, N–H 1.31 Å", "log10_prefactor": 14.6}, {"step": "Ni(Me-amd)2* → Ni(Me-amd)2(g)", "rev-vdW-DF2": [4.87, 4.87, -28.4, -19.6, -13.4], "r²SCAN+rVV10": [5.34, 5.34, -33.3, -23.7, -16.9], "optB88-vdW": [4.96, 4.96, -29.3, -20.4, -14.1], "RPBE": [2.36, 2.36, -1.6, 2.5, 5.4], "log10_prefactor": 23.3}], "SiH4*": [{"step": "SiH4* → SiH4(g)", "rev-vdW-DF2": [0.27, 0.27, 11.3, 11.6, 11.8], "r²SCAN+rVV10": [0.28, 0.28, 11.2, 11.5, 11.7], "optB88-vdW": [0.31, 0.31, 10.9, 11.3, 11.5], "RPBE": [-0.13, 0.0, 13.0, 13.1, 13.1], "log10_prefactor": 14.0}, {"step": "SiH4* → SiH3* + H*", "values": "as above"}], "H2*": [{"step": "H2* → H2(g)", "values": "as above"}, {"step": "H2* → 2 H*", "rev-vdW-DF2": [-1.15, 0.18, 7.8, 8.0, 8.2], "r²SCAN+rVV10": [-1.43, 0.09, 8.8, 8.9, 8.9], "optB88-vdW": [-1.15, 0.25, 7.1, 7.5, 7.7], "RPBE": [-1.08, 0.28, 6.8, 7.2, 7.5], "bonds_at_the_saddle": "H–H 0.88 Å", "log10_prefactor": 9.6}], "Me-amd*": [{"step": "Me-amd* → CH3CNCH3* + CH3N*", "rev-vdW-DF2": [-0.45, 0.5, 8.3, 9.1, 9.7], "r²SCAN+rVV10": [-0.49, 0.49, 8.4, 9.2, 9.8], "optB88-vdW": [-0.49, 0.48, 8.6, 9.4, 9.9], "RPBE": [-0.49, 0.65, 6.8, 7.8, 8.6], "bonds_at_the_saddle": "N–C 1.89 Å", "log10_prefactor": 13.6}, {"step": "Me-amd* → CH3NC(CH3)NCH2* + H*", "rev-vdW-DF2": [-0.11, 1.38, 0.0, 2.3, 3.9], "r²SCAN+rVV10": [-0.18, 1.45, -0.8, 1.6, 3.3], "optB88-vdW": [-0.12, 1.37, 0.1, 2.3, 3.9], "RPBE": [-0.03, 1.58, -2.1, 0.5, 2.3], "bonds_at_the_saddle": "C–H 2.92 Å", "log10_prefactor": 14.4}]}, "the_precursor_alone": {"about": "One dose and purge of the precursor on the clean face at 400 °C, in rev-vdW-DF2's simulation.", "gases_given_off_less_taken_up_per_nm2": {"CH3NC(CH3)NCH2(g)": 18000, "Ni(Me-amd)2(g)": -9600, "H2(g)": 9500, "CH3CHNCH3(g)": 620, "HCN(g)": 590, "HMe-amd(g)": 72, "CH2NH(g)": 22}, "left_on_each_nm2": {"Ni*": 7.8, "N*": 3.9, "Ni(CH3NC(CH3)NCH2)*": 0.97, "CCN*": 0.4}, "one_of_its_routes": "Ni(Me-amd)2(g) → Ni(s) + 2 CH3NC(CH3)NCH2(g) + H2(g)", "steps": [{"step": "Ni(Me-amd)2(g) → Ni(Me-amd)2*", "values": "as above"}, {"step": "Ni(Me-amd)2* → Ni(Me-amd)* + Me-amd*", "values": "as above"}, {"step": "Ni(Me-amd)* → Ni(CH3NC(CH3)NCH2)* + H*", "times": "2", "values": "as above"}, {"step": "Ni(CH3NC(CH3)NCH2)* → Ni* + CH3NC(CH3)NCH2*", "times": "2", "values": "as above"}, {"step": "Ni* + Me-amd* → Ni(Me-amd)*", "values": "as above"}, {"step": "CH3NC(CH3)NCH2* → CH3NC(CH3)NCH2(g)", "times": "2", "values": "as above"}, {"step": "2 H* → H2*", "values": "as above"}, {"step": "H2* → H2(g)", "values": "as above"}, {"step": "Ni* → Ni(s)", "values": "as above"}]}, "by_thermodynamics": {"about": "Each reactant's most favourable overall reaction by itself or with the film, whatever its rate, among the calculated solids and this network's gases, by rev-vdW-DF2's free energy at 300 °C.", "Ni(Me-amd)2": {"reaction": "23 NiSi(s) + Ni(Me-amd)2(g) → 12 Ni2Si(s) + Si3N4(s) + 8 SiC(s) + 9 H2(g)", "electronic energy, and free energy at 200, 300 and 400 °C with each gas at 1 bar, in eV": {"rev-vdW-DF2": [-8.22, -13.68, -14.43, -15.18], "r²SCAN+rVV10": [-9.9, -15.35, -16.11, -16.86], "optB88-vdW": [-9.29, -14.75, -15.51, -16.26], "RPBE": [-4.71, -10.17, -10.93, -11.68]}, "agreement": "The functionals agree on the sign at 300 °C, where they differ by up to 5.18 eV, or 36% of its mean size."}, "SiH4": {"reaction": "NiSi(s) + SiH4(g) → NiSi2(s) + 2 H2(g)", "electronic energy, and free energy at 200, 300 and 400 °C with each gas at 1 bar, in eV": {"rev-vdW-DF2": [-0.23, -0.75, -0.85, -0.95], "r²SCAN+rVV10": [-0.29, -0.81, -0.91, -1.01], "optB88-vdW": [-0.08, -0.61, -0.7, -0.8], "RPBE": [-0.02, -0.54, -0.64, -0.74]}, "agreement": "The functionals agree on the sign at 300 °C, where they differ by up to 0.27 eV, or 35% of its mean size."}, "H2": "none"}, "decomposition_in_the_gas": {"method": "Single points in Gaussian bases in our DFT code, on PBE0-D3(BJ) structures, for the single steps that a search with the learned potential OrbMol-v2 found likeliest. Saddles have transition-state theory's rates, and bonds that break without one a ceiling, from rejoining at every collision. The rates are for 10 Pa of the vapour in 100 Pa of N2, and are forward ones alone, so less is lost where the products rejoin. Surfaces, chains and routes of several steps aren't counted, and can be far faster. Against 5 measured rates of silanes' and aluminium alkyls' eliminations at high pressure, the rates were off by a mean factor of 18.1 in ωB97M-V, 19.8 in PBE0-D3(BJ) and 86.0 in r²SCAN-D4. As free-energy barriers, in ωB97M-V, 8 differences between them of over 0.2 eV (0.68 on average) were 29% off, and 100% had the right sign. So ωB97M-V missed our pass mark (tenfold, with differences under 50% off and 85% right in sign). No transition metal's rate was checked, nor the slowing at low pressure. These rates aren't in the simulation.", "Ni(Me-amd)2": {"fastest_at_400_°C": "Ni(Me-amd)2 → NiH(Me-amd) + CH3NC(CH3)NCH2", "doubts": ["Some of these results are doubtful; see the notes after them."], "log10 of a ceiling on the calculated channels' forward rate per second at 200, 300 and 400 °C": {"ωB97M-V": [-7.4, -2.3, 1.3], "PBE0-D3(BJ)": [-8.8, -3.4, 0.4], "r²SCAN-D4": [-7.5, -3.5, -0.3], "ωB97M(2)": [-10.5, -4.7, -1.8], "CCSD(T)": [-9.3, -5.1, -1.8]}, "notes_on_the_results": {"doubts": ["The fastest channel, Ni(Me-amd)2 → NiH(Me-amd) + CH3NC(CH3)NCH2, needs a change of spin, so its real rate may be lower by many powers of ten.", "ωB97M-V's energy of Ni(Me-amd)2 → NiH(Me-amd) + CH3NC(CH3)NCH2 is 43 kJ/mol below CCSD(T)'s 326 (both electronic), so the main value is unsure.", "The energy of Ni(Me-amd)2 → NiH(Me-amd) + CH3NC(CH3)NCH2 by ωB97M(2) lies 43 kJ/mol outside the other functionals' 283 to 305 (all electronic). Either side may be wrong."]}}, "SiH4": {"fastest_at_400_°C": "SiH4 → SiH2 + H2", "doubts": ["This molecule is one of the check's. At 837 °C and high pressure, ωB97M-V's rate for single molecules is 7.4 times too slow."], "log10 of the calculated channels' forward rate per second at 200, 300 and 400 °C": {"ωB97M-V": [-13.9, -9.4, -6.3], "PBE0-D3(BJ)": [-14.8, -10.2, -6.9], "r²SCAN-D4": [-15.2, -10.5, -7.2], "ωB97M(2)": [-14.9, -10.2, -7.0], "CCSD(T)": [-14.4, -9.8, -6.7]}}, "H2": {"fastest_at_400_°C": "H2 → 2 H", "log10 of a ceiling on the calculated channels' forward rate per second at 200, 300 and 400 °C": {"ωB97M-V": [-39.8, -31.6, -25.8], "PBE0-D3(BJ)": [-38.0, -30.1, -24.5], "r²SCAN-D4": [-39.4, -31.3, -25.6], "ωB97M(2)": [-39.8, -31.6, -25.8], "CCSD(T)": [-40.2, -31.9, -26.1]}}}}, "simulated_growth": {"about": "Simulated every 25 °C. Growth is the metal's atoms a nm² in the last cycle, and counts from 0.15. It's unlimited, as in chemical vapour deposition, if it's over 30 or if a dose of the precursor by itself still deposits over a quarter as much after 200 to 1,900 s of it, on the shared steps, which lack any traps or routes that this cycle's add. That deposit may then still be changing, by tenfold or more. What one reactant deposits otherwise is named at about that share, and etching is a net loss of the metal. Such rates assume an endless supply of gas. Self-limited growth needn't be saturated, since the cycle may clear the residues that stop a reactant by itself. A window is where growth is self-limited, the metal's share of the deposit is within 9 at.% of the film's, the precursor doesn't go on depositing with its residues, and no foreign solid is named. One is named only if it's favoured at the end of every dose (in unlimited growth, of the precursor's), among the elements and the incomplete set of compounds, nearly all binary, that were calculated. The face also has to hold over one atom a nm² of each of its foreign elements, even if only in whole ligands, so a solid may be favoured within a window too. Of several, the one that gains most for each of its atoms is named, though another may be more stable. Where the cycles swing, and no solid passes that test in all of them, one that passes it in over half of them is named. Wherever growth passed those tests as self-limited, up to five cycles were also run with the precursor's dose 100 times as long, and likewise with that of any co-reactant with Al or Zn. The precursor's part of a deposit is its metal, and that co-reactant's is all the rest. Unless that part was then under 4.5 atoms a nm², or under 7.5 times the usual growth, whole runs followed with the dose 10 and 100 times as long, and one that swings gives its mean. A rise from one length to the next is steep if each usual dose's length adds over 0.15 atoms a nm², and over a quarter of the usual growth. Growth doesn't count as self-limited where that part passes 45 atoms a nm² (80 for the precursor on a metal, with a co-reactant of Si or B, or with one of Al or Zn where the precursor alone deposits under 0.15) with or after a steep rise, even if it then levels off. Where the hundredfold dose gave under 45, but over 13.5 and over 22.5 times the usual growth, a dose 1,000 times as long was run too, which counts only if its own rise is steep. All those runs start from the clean face, which a longer dose can poison sooner, so a rise can be missed. The amounts are given up to 400 °C, and not for the further runs. All four functionals put every checked deposition from a halide, a carbonyl or RuO4 too far uphill, by about half of its enthalpy's mean size, so a lack of growth, or etching, may be false even where they agree.", "doubt": "Any metal from the precursor by itself grows at this compound face's rates, though it would soon cover the face, so such growth may be false. As the precursor lands, a ligand already lets go of much of its hold on the metal, so its binding includes that, and its first barriers aren't those of the whole molecule. Whether a search finds such a form is partly chance, and can make similar precursors' binding differ by over 2 eV. The precursor's carbon has no sink in the model's main runs, so any that stays shuts the face, and limits the growth by assumption. A lack of deposition by the precursor alone, or a window's upper end, is therefore no sign that it's stable. In the other limit, if its carbon can also become graphite with no barrier, which may be too easy, the precursor alone first goes on depositing at 150 °C in rev-vdW-DF2. Only bare C atoms and chains become graphite, so any other fragments can jam the face, and delay that by over 100 K. At 175 to 200 °C in r²SCAN+rVV10; 175 °C in optB88-vdW the cycles don't settle, but swing, and their mean is given. Such swings need the model's uniform layer, and may not be real. In rev-vdW-DF2 at 325 to 400 °C a dose converts or removes nearly all of the main solid in the one layer within reach, so with a deeper reach it might go on.", "rev-vdW-DF2": {"outcomes": {"50 to 100 °C": "no growth of NiSi, with solid C favoured", "125 °C": "self-limited growth, off the film's composition, with solid C favoured", "150 to 300 °C": "unlimited growth, off the film's composition, with solid C favoured", "325 to 450 °C": "unlimited growth, with solid C favoured; a dose converts or removes nearly all of the main solid within reach, so the amounts may depend on that assumed depth", "475 to 550 °C": "unlimited growth, with solid C favoured; a dose converts or removes nearly all of the main solid within reach, so the amounts may depend on that assumed depth; the precursor by itself deposits more if its residues can form Ni3C (which is unstable to its elements at 300 °C, and so stands for an impure film)", "575 to 625 °C": "unlimited growth, off the film's composition, with solid C favoured; a dose converts or removes nearly all of the main solid within reach, so the amounts may depend on that assumed depth; the precursor by itself deposits more if its residues can form Ni3C (which is unstable to its elements at 300 °C, and so stands for an impure film)", "650 °C": "unlimited growth, off the film's composition, with solid C favoured; the precursor by itself deposits more if its residues can form Ni3C (which is unstable to its elements at 300 °C, and so stands for an impure film)"}, "°C": [100, 150, 200, 250, 300, 350, 400], "Ni in a cycle": [0, 0.23, 5.5, 2.3, 220, 2500, 9400], "Si in a cycle": [0, 0.12, 11, 4.7, 410, 2800, 9600], "Ni from the precursor alone, with no sink for its carbon": [0, 0.31, 4.5, 52, 360, 820, 15], "the same if its residues can form solids": [0, 0.31, 4.5, 51, 350, 790, 50], "Ni from the precursor alone, if its residues can form solids, and its carbon graphite, with no barrier": [0, 0.31, 4.5, 51, 410, 2300, 8700], "still_changing_in_the_last_cycle": "125 to 150 and 225 to 250 °C", "C left in broken ligands by its first dose": [18, 17, 8.3, 21, 11, 8.9, 4.7], "at_100_°C_where_the_cycles_give_no_growth": {"left_on_each_nm2": {"Ni*": 5.0, "Ni(Me-amd)*": 2.8, "SiN(C(CH3)(NCH3))(CH3)*": 2.8, "H*": 2.7}, "most_limiting_step": "The face is still slowly filling with C, of which the doses remove less than they bring."}}, "r²SCAN+rVV10": {"outcomes": {"50 to 100 °C": "no growth of NiSi, with solid C favoured", "125 °C": "self-limited growth, off the film's composition, with solid C favoured", "150 to 325 °C": "unlimited growth, off the film's composition, with solid C favoured", "350 to 550 °C": "unlimited growth, with solid C favoured; a dose converts or removes nearly all of the main solid within reach, so the amounts may depend on that assumed depth", "575 °C": "unlimited growth, off the film's composition, with solid C favoured; a dose converts or removes nearly all of the main solid within reach, so the amounts may depend on that assumed depth", "600 to 650 °C": "unlimited growth, off the film's composition, with solid C favoured; a dose converts or removes nearly all of the main solid within reach, so the amounts may depend on that assumed depth; the precursor by itself deposits more if its residues can form Ni3C (which is unstable to its elements at 300 °C, and so stands for an impure film)"}, "°C": [100, 150, 200, 250, 300, 350, 400], "Ni in a cycle": [0.072, 1.7, 0.17, 1.2, 0.6, 690, 2700], "Si in a cycle": [0, 0.0054, 0.088, 2.4, 1.2, 860, 2900], "Ni from the precursor alone, with no sink for its carbon": [0, 0.82, 8.7, 62, 400, 130, 1.5], "the same if its residues can form solids": [0, 0.82, 8.7, 62, 400, 100, 4.7], "Ni from the precursor alone, if its residues can form solids, and its carbon graphite, with no barrier": [0, 0.82, 8.7, 63, 440, 1200, 3000], "still_changing_in_the_last_cycle": "100 and 250 to 300 °C", "where_the_layer_swings_from_cycle_to_cycle_so_that_the_last_ones'_mean_is_given": "175 to 200 °C", "C left in broken ligands by its first dose": [19, 18, 19, 19, 18, 11, 7.9], "at_100_°C_where_the_cycles_give_no_growth": {"left_on_each_nm2": {"Ni*": 7.8, "H*": 3.5, "Ni(Me-amd)*": 2.9, "SiN(C(CH3)(NCH3))(CH3)*": 2.8}, "most_limiting_step": "Ni(Me-amd)* → Ni(CH3NC(CH3)NCH2)* + H*, in the dose and purge of SiH4. Its barrier on the bare face is 1.31 eV. Made ten times faster both ways, it raises the growth a few cycles later from 0.073 to 0.57, the most of 8 tried that pile up no residue. Over the last 20 of 200 more cycles the mean growth is 0.58 with that haste, and 0.074 without."}}, "optB88-vdW": {"outcomes": {"50 °C": "no growth of NiSi, with solid Si3N4 favoured", "75 to 125 °C": "no growth of NiSi, with solid C favoured", "150 to 175 °C": "unlimited growth, off the film's composition, with solid C favoured", "200 °C": "unlimited growth, off the film's composition, with solid C favoured; the precursor by itself deposits more if its residues can form Ni3C (which is unstable to its elements at 300 °C, and so stands for an impure film)", "225 °C": "growth, off the film's composition, with solid Si3N4 favoured; a dose converts or removes nearly all of the main solid within reach, so the amounts may depend on that assumed depth; the deposit rises steeply with a longer dose of Ni(Me-amd)2, to several layers; the precursor by itself deposits more if its residues can form Ni3C (which is unstable to its elements at 300 °C, and so stands for an impure film)", "250 °C": "growth, off the film's composition, with solid SiC favoured; a dose converts or removes nearly all of the main solid within reach, so the amounts may depend on that assumed depth; the deposit rises steeply with a longer dose of Ni(Me-amd)2, to several layers", "275 to 325 °C": "unlimited growth, off the film's composition, with solid C favoured; a dose converts or removes nearly all of the main solid within reach, so the amounts may depend on that assumed depth", "350 to 400 °C": "unlimited growth, with solid C favoured; a dose converts or removes nearly all of the main solid within reach, so the amounts may depend on that assumed depth", "425 to 575 °C": "unlimited growth, with solid C favoured; a dose converts or removes nearly all of the main solid within reach, so the amounts may depend on that assumed depth; the precursor by itself deposits more if its residues can form Ni3C (which is unstable to its elements at 300 °C, and so stands for an impure film)", "600 to 650 °C": "unlimited growth, off the film's composition, with solid C favoured; a dose converts or removes nearly all of the main solid within reach, so the amounts may depend on that assumed depth; the precursor by itself deposits more if its residues can form Ni3C (which is unstable to its elements at 300 °C, and so stands for an impure film)"}, "°C": [100, 150, 200, 250, 300, 350, 400], "Ni in a cycle": [0, 0.18, 1.2, 22, 98, 510, 2000], "Si in a cycle": [0, 0.042, 2.3, 40, 170, 660, 2200], "Ni from the precursor alone, with no sink for its carbon": [0, 0.058, 0.71, 2.7, 1.7, 14, 150], "the same if its residues can form solids": [0, 0.058, 1.2, 2.4, 1.7, 13, 480], "Ni from the precursor alone, if its residues can form solids, and its carbon graphite, with no barrier": [0, 0.058, 1.2, 3.7, 45, 370, 1800], "atoms a nm² in a cycle with longer doses of Ni(Me-amd)2": {"225 °C": {"times as long": [1, 10, 100], "Ni": [7.5, 29, 230], "Si": [14, 37, 230]}, "250 °C": {"times as long": [1, 10, 100], "Ni": [22, 70, 830], "Si": [40, 89, 830]}}, "still_changing_in_the_last_cycle": "125 °C", "where_the_layer_swings_from_cycle_to_cycle_so_that_the_last_ones'_mean_is_given": "175 °C", "C left in broken ligands by its first dose": [18, 18, 12, 5.7, 3.7, 2.3, 0.9], "at_125_°C_where_the_cycles_give_no_growth": {"left_on_each_nm2": {"Ni*": 6.0, "SiN(C(CH3)(NCH3))(CH3)*": 2.8, "CH2N*": 2.7, "H*": 2.7}, "most_limiting_step": "Me-amd* → CH3CNCH3* + CH3N*, in the dose and purge of Ni(Me-amd)2. Its barrier on the bare face is 0.48 eV. Made ten times faster both ways, it raises the growth a few cycles later from 0.0095 to 0.067, the most of 3 tried that pile up no residue. Over the last 20 of 200 more cycles the mean growth is 0.069 with that haste, and 0.032 without."}}, "RPBE": {"outcomes": {"50 to 125 °C": "no growth of NiSi, with solid Si3N4 favoured", "150 to 175 °C": "self-limited growth, off the film's composition, with solid C favoured", "200 to 250 °C": "self-limited growth, off the film's composition", "275 to 300 °C": "self-limited growth, off the film's composition; a dose converts or removes nearly all of the main solid within reach, so the amounts may depend on that assumed depth", "325 °C": "unlimited growth, off the film's composition, with solid C favoured; a dose converts or removes nearly all of the main solid within reach, so the amounts may depend on that assumed depth", "350 to 650 °C": "unlimited growth, off the film's composition, with solid C favoured"}, "°C": [100, 150, 200, 250, 300, 350, 400], "Ni in a cycle": [0.011, 0.42, 2.7, 7.6, 23, 96, 980], "Si in a cycle": [0, 0.2, 1.3, 3.8, 12, 47, 92], "Ni from the precursor alone, with no sink for its carbon": [0.015, 0.015, 0.037, 0.45, 5.4, 87, 980], "Ni from the precursor alone, if its residues can form solids, and its carbon graphite, with no barrier": [0.015, 0.015, 0.037, 0.44, 5.4, 87, 980], "atoms a nm² in a cycle with longer doses of Ni(Me-amd)2": {"275 °C": {"times as long": [1, 10, 100], "Ni": [16, 28, 150], "Si": [7.9, 14, 14]}, "300 °C": {"times as long": [1, 10, 100], "Ni": [23, 57, 530], "Si": [12, 22, 22]}}, "still_changing_in_the_last_cycle": "75 to 100 °C", "C left in broken ligands by its first dose": [13, 7.0, 0.88, 1.7, 11, 7.1, 1.9], "at_125_°C_where_the_cycles_give_no_growth": {"left_on_each_nm2": {"CH2N*": 4.3, "H*": 2.6, "Ni*": 2.6, "Si*": 1.5}, "most_limiting_step": "None was confirmed. Making CH2N* → HCN* + H* ten times faster both ways raises the growth a few cycles later from 0.077 to 0.31, the most of 16 tried that pile up no residue, but that gain fades. Over the last 20 of 200 more cycles the mean growth is 0.11 with that haste, and 0.077 without. No other step was followed so long."}}, "rev-vdW-DF2, if every adsorbate crowds every other": {"50 to 225 °C": "no growth of NiSi, with solid Si3N4 favoured", "250 to 275 °C": "unlimited growth, off the film's composition, with solid C favoured", "300 to 350 °C": "unlimited growth, with solid Si3N4 favoured", "375 to 650 °C": "unlimited growth, off the film's composition, with solid C favoured"}}, "one_simulated_cycle": {"about": "Cycle 100 of rev-vdW-DF2's simulation at 125 °C, on each nm². Only the largest amounts are given.", "doses": [{"dose": "Ni(Me-amd)2", "gases_given_off_less_taken_up": {"CH3NC(CH3)NCH2(g)": 0.39, "Ni(Me-amd)2(g)": -0.21, "H2(g)": 0.04}, "left_after_its_purge": {"Ni*": 7.8, "Ni(Me-amd)*": 3.0, "SiN(C(CH3)(NCH3))(CH3)*": 2.8, "H*": 2.6}, "change_in_solids": {"Ni(s)": 0.17}}, {"dose": "SiH4", "gases_given_off_less_taken_up": {"H2(g)": 0.2, "SiH4(g)": -0.058, "CH3NC(CH3)NCH2(g)": 0.013}, "left_after_its_purge": {"Ni*": 7.8, "SiN(C(CH3)(NCH3))(CH3)*": 2.8, "Ni(Me-amd)*": 2.8, "H*": 2.6, "Ni(CH3NC(CH3)NCH2)*": 0.21}, "change_in_solids": {"Ni(s)": -0.12, "Ni2Si(s)": 0.031}}, {"dose": "H2", "gases_given_off_less_taken_up": {"H2(g)": 0.078, "CH3NC(CH3)NCH2(g)": 0.011}, "left_after_its_purge": {"Ni*": 7.8, "SiN(C(CH3)(NCH3))(CH3)*": 2.8, "H*": 2.6, "Ni(Me-amd)*": 2.6, "Ni(CH3NC(CH3)NCH2)*": 0.35}, "change_in_solids": {}}]}, "simulated_window_up_to_400_°C": {"rev-vdW-DF2": "none", "r²SCAN+rVV10": "none", "optB88-vdW": "none", "RPBE": "none", "agreement": "No functional has one.", "rev-vdW-DF2, if every adsorbate crowds every other": "none", "self-limited growth, without the window's other conditions": {"rev-vdW-DF2": "125 °C", "r²SCAN+rVV10": "125 °C", "optB88-vdW": "none", "RPBE": "150 to 300 °C"}}}